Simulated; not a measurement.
{"formula": "ScZr2Si2", "space_group": "P4/mbm", "property": "plasma frequency and Fermi velocity", "method": {"name": "r²SCAN", "program": "The DFT code and BoltzTraP2 26.3.1", "known_error": "In our tests on 28 metals, its plasma frequencies missed the measured ones by 13% in the median and were mostly too high, most of all in the magnets Fe and FeSn, at 1.7 and 2.6 times the measured."}, "notes": ["BoltzTraP2 interpolated the bands from 120 irreducible k-points. The sums over the Fermi surface are at 300 K, without spin–orbit coupling. The plasma frequency is Drude's, unscreened. All electrons are taken to have one mean free path λ, which isn't calculated. Correlations that make electrons heavier are left out.", "These are the figures of the magnetic order that is given, and can change much with that order."], "caution": "The crystal's structure or ground state is in some doubt; see the notes after the results.", "structure": {"cell": {"a": 7.08, "c": 3.751}, "sites": [["Sc", "2a", 0, 0, 0], ["Zr", "4h", 0.1708, 0.6708, 0.5], ["Si", "4g", 0.3765, 0.8765, 0]], "relaxed_in": "r²SCAN", "starting_structure": "a calculated one from the Alexandria database"}, "values": {"plasma_frequency_eV": 2.51, "rms_fermi_velocity_1e5_m_per_s": 2.64, "resistivity_times_mean_free_path_1e-16_ohm_m2": 21.8, "lowest_plasma_frequency_eV": 2.41, "highest_plasma_frequency_eV": 2.71, "resistivity_times_mean_free_path_along_best_axis_1e-16_ohm_m2": 18.9, "resistivity_times_mean_free_path_along_worst_axis_1e-16_ohm_m2": 23.7, "spin_polarisation_of_current_percent": 22}, "ground_state": {"method": "r²SCAN", "program": "dft", "energy_above_hull_meV_per_atom": 21, "magnetic_order": "ferromagnetic", "kind_of_order_is_decided_in_this_method": false}, "notes_on_the_results": {"notes": ["The plasma frequency is 2.41 eV in the ab plane and 2.71 along c, with a root mean square of 2.51.", "The resistivity times λ is 23.7 × 10⁻¹⁶ Ω m² in the ab plane and 18.9 along c, with a harmonic mean of 21.8.", "The mean plasma frequency is 1.96 eV for the majority spin and 1.57 eV for the minority spin, which add in squares. In these sums the two spins have 0.37 and 0.28 states per eV and atom, with root-mean-square velocities of 2.73 and 2.51 × 10⁵ m/s. With one relaxation time, the current's spin polarisation is 22%, in favour of the majority spin.", "The remaining notes are on the crystal's structure and ground state.", "The magnetic order is undecided, since a rougher run with opposed spins, which are slight within the atomic spheres, ended near or below parallel spins and wasn't followed up. DFT often gives a metal weak moments that the real one lacks, so this one's may not be real."]}, "run_times": {"this_property": ["r²SCAN single point with band energies, 3 runs (10 atoms, 450 k-points, spin-polarised): from 13 s (bands at 120 k-points) to 23 s (bands at 320 k-points) on 16 vCPUs (AMD EPYC), summing to 50 s.", "BoltzTraP2, band interpolation and Boltzmann transport, 2 runs (10 atoms, 13 bands): 4 s (54 irreducible k-points) and 4 s (120 irreducible k-points) on 4 vCPUs (AMD EPYC).", "Together these used 14 vCPU-minutes."]}}